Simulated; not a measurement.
{"formula": "Al2O3", "space_group": "R-3c", "property": "the electronic and static permittivities, Born charges and optical vibrations at Γ", "method": {"name": "the dielectric response, starting from the crystal as relaxed in B3LYP", "program": "our DFT code", "run_in": "B3LYP", "as_run": ["Our DFT code calculated the response to a field and the vibrations at Γ by perturbation theory in B3LYP, for the relaxed crystal."], "by_quantity": ["birefringence: B3LYP, of the electrons alone, at long wavelengths; in size", "refractive index: B3LYP, of the electrons alone, at long wavelengths"], "in_general": "Perturbation theory gives the electronic permittivity and, except in most magnets, the Born charges. Where it can't take the ground state's functional, another stands in. Harmonic vibrations give the ions' part. Against measurements, r²SCAN's electronic permittivity was typically 5% off (HSE06's 2%), at worst 31% high or 66% low, and the top frequency 3%. Across 120 crystals, r²SCAN's static permittivity was typically 4% off below 20, and 21% above. Our DFT code gives the electrons' response and force constants. A repeat uses VASP. Our own scripts take slopes where runs give only forces or Berry phases, impose symmetry and sum rules, find the modes, and apply Gonze and Lee's formulas."}, "notes": ["Our DFT code calculated the response to a field and the vibrations at Γ by perturbation theory in B3LYP, for the relaxed crystal."], "structure": {"cell": {"a": 4.779, "c": 13.061}, "sites": [["Al", "12c", 0, 0, 0.1478], ["O", "18e", 0.3064, 0, 0.25]], "relaxed_in": "B3LYP", "starting_structure": "a measured one from the Crystallography Open Database"}, "values": {"electronic_permittivity": 3.0, "static_permittivity": 10.6, "refractive_index": 1.733, "birefringence": 0.005, "lowest_optical_vibration_at_Γ_in_cm⁻¹": 293, "highest_vibration_at_Γ_without_the_longitudinal_shift_in_cm⁻¹": 752, "highest_vibration_at_Γ_with_the_longitudinal_shift_in_cm⁻¹": 899}, "notes_on_the_results": {"notes": ["Electronic permittivity ε∞, with the ions held: 3.01 in the plane of a and b and 2.99 along c, with a mean of 3.00. Well below the gap and above the vibrations, the mean gives a refractive index of 1.733, and the birefringence is 0.005, with the lower index for a field along c.", "Born charges in e, as means over directions: Al +3.00, O −2.00 (principal values −2.26, −2.10 and −1.63).", "Static permittivity, with the ions free and the cell held: 9.79 in the plane of a and b and 12.2 along c, with a mean of 10.6. Of the 7.58 that the ions add to the mean, 2.59 comes from the vibration at 389 cm⁻¹ (kinetic energy 61% O and 39% Al), 2.16 from that at 429 cm⁻¹ (56% O and 44% Al) and 2.12 from that at 549 cm⁻¹ (72% O and 28% Al). The lowest vibration that adds 0.1 or more is at 370 cm⁻¹ (70% Al and 30% O), and adds 0.17. The polar vibrations' mean frequency, weighted by what each adds and taken over inverse squares, is 442 cm⁻¹.", "Optical vibrations at Γ, without the longitudinal shift, run from 293 to 752 cm⁻¹, and number 27. The lowest one's kinetic energy is 98% Al, and the highest one's 99% O. With the field that a long polar wave brings, the highest frequency in any direction is 899 cm⁻¹, and that vibration's kinetic energy is 54% O and 46% Al."]}, "run_times": {"this_calculation": ["Our DFT code, B3LYP DFPT Γ-point phonons with their ground state (10 atoms, 100 k-points): 2.5 min on 16 vCPUs (Intel Xeon).", "Our DFT code, B3LYP single point (10 atoms, 3×3×3 k-mesh): 4 s on 16 vCPUs (Intel Xeon).", "Our DFT code, B3LYP DFPT permittivity and Born charges with their ground state (10 atoms, 3×3×3 k-mesh): 82 s on 16 vCPUs (Intel Xeon).", "Together these used 63 vCPU-minutes."]}}